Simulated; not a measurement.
{"formula": "Zr2Ir", "space_group": "Pnma", "property": "Mössbauer parameters", "of": {"nucleus": "193Ir"}, "method": {"name": "r²SCAN", "program": "dft", "known_error": "These runs use's own PAW data, which differ from the ground state's."}, "notes": ["Spin–orbit coupling is left out, which can move the gradients at and beside Ir. In our tests it moved some heavy elements' by next to nothing, and Bi's in Bi₂Se₃ by over half."], "values": {"sites": {"Ir": {"isomer_shift_mm_per_s": 2.45, "quadrupole_splitting_mm_per_s": 2.28, "Vzz_1e21_V_per_m2": 14.7, "asymmetry": 0.14, "Vzz_axis": "at 40° to its shortest bond (to Zr)"}}}, "structure": {"cell": {"a": 6.657, "b": 4.504, "c": 8.216}, "sites": [["Zr", "4c", 0.007, 0.25, 0.1731], ["Zr", "4c", 0.1503, 0.25, 0.5858], ["Ir", "4c", 0.2446, 0.25, 0.9144]], "relaxed_in": "r²SCAN", "starting_structure": "a calculated one from the Open Quantum Materials Database"}, "ground_state": {"method": "r²SCAN", "program": "dft", "energy_above_hull_meV_per_atom": 0, "magnetic_order": "none"}, "notes_on_the_results": {"notes": ["The parameters are for atoms at rest. Velocities are for the γ ray of 73 keV. The splitting has the sign of eQVzz, for the ground level's tabulated quadrupole moment Q of +751 mb (Stone, IAEA, INDC(NDS)-0833, 2021).", "By Löwdin's projections in the DFT code, Ir's d orbitals hold 7.94 electrons, and dxy + dx²−y² − (dxz + dyz)/2 − dz² is −0.01, with z along the axis of Vzz. These counts move charge from anions to cations, so they compare only between sites with like neighbours, and to about 0.03 electron. A positive imbalance makes Vzz more positive, but uneven p orbitals, which aren't counted, often outweigh it.", "The isomer shift is against Ir metal, from the density at the nucleus by a straight line that is fitted to the measured shifts of 7 sites. So few sites make the known error itself unsure, and five of them are complex ions, which we calculated in salts of our own choice."]}, "run_times": {"this_property": ["r²SCAN single point with electric field gradients (12 atoms, 770 k-points): 2.0 min on 4 vCPUs (Intel Xeon).", "r²SCAN single point with electric field gradients on a coarser k-mesh as a check (12 atoms, 360 k-points): 22 s on 4 vCPUs (Intel Xeon).", "r²SCAN single point (12 atoms, 360 k-points): 9 s on 16 vCPUs (AMD EPYC).", "Together these used 12 vCPU-minutes."]}}